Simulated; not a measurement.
{"formula": "Y2FeIr3P4", "space_group": "P-4m2", "property": "magnetic moments under pressure", "method": {"name": "r²SCAN, from cells of slightly less and more volume with the shape and atoms relaxed, at 0 K", "program": "dft", "known_error": "In our tests of r²SCAN on three strongly magnetic metals, the net moment's fall with pressure was within 12% of the measured one in two of them, but three times too small in YFe₂, and in 29 crystals whose d ln m/d ln V was 1 or more, another meta-GGA found no magnetic order in half, and typically differed by a factor of two in the rest."}, "notes": ["The values leave out spin–orbit coupling.", "The remaining notes are on the crystal's structure and ground state.", "r²SCAN puts the magnetic metals Cr, Fe and Co too low in energy beside many of their compounds, so one that has been made can seem unstable, most of all where that element is among its competing phases.", "r²SCAN can give a metal moments that are too large, or that the real one lacks, and can choose the wrong order."], "caution": "Some of these results are doubtful; see the notes after them.", "structure": {"cell": {"a": 4.145, "c": 9.298}, "sites": [["Y", "2g", 0, 0.5, 0.259], ["Fe", "1a", 0, 0, 0], ["Ir", "1b", 0.5, 0.5, 0], ["Ir", "2g", 0, 0.5, 0.6147], ["P", "1c", 0.5, 0.5, 0.5], ["P", "1d", 0, 0, 0.5], ["P", "2g", 0, 0.5, 0.8706]], "relaxed_in": "r²SCAN", "starting_structure": "a calculated one from the Alexandria database"}, "values": {"log_moment_slope_with_log_volume": 2.07, "hydrostatic_bulk_modulus_GPa": 169}, "ground_state": {"method": "r²SCAN", "program": "dft", "energy_above_hull_meV_per_atom": 83, "magnetic_order": "antiferromagnetic"}, "notes_on_the_results": {"notes": ["With 2% less and more volume (steps of 0.02 in ln V), and the shape and atoms relaxed, in the same magnetic order, the pressure changes by +3.53 and −3.22 GPa, which is a bulk modulus of 169 GPa. Each 1% of volume changes a by 0.33% and c by 0.34%.", "The integral of the spin density's size, which is 0.30 μB per atom, changes by −4.37% when squeezed and by +3.93% when stretched, so d ln m/d ln V is 2.07.", "Its elastic constants didn't settle whether the structure is mechanically stable, and these results are for it with its symmetry kept."]}, "run_times": {"this_property": ["r²SCAN relaxation in a fixed cell, 7 runs (20 atoms, 288 k-points, spin-polarised): from 34 s (2 steps) to 3.5 min (4 steps) on 16 vCPUs, summing to 12 min."]}}